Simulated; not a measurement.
{"formula": "HfSnSi2O7", "space_group": "C2", "property": "point defect", "of": {"defect": "O vacancy", "site": ["O", "4c", 0.1373, 0.1926, 0.2632]}, "method": {"name": "DD-RSH-CAM supercell at one k-point, with the atoms held where r²SCAN left them after a search in PBEsol, and corrected for its size", "program": "VASP 6.6.1, with our DFT code for the band gap and the permittivities, and pydefect 0.10.1 for the correction", "known_error": "Seven anion vacancies' levels were 0.2 eV from measured ones on average."}, "notes": ["Only the nearest neighbours are listed, so longer bonds may be left out.", "The remaining notes are on the crystal's structure and ground state.", "The gap in r²SCAN is typically 20 to 30% too narrow, by our tests."], "caution": "Some of these results are doubtful; see the notes after them.", "values": {"host_band_gap_eV": 5.19, "stable_charges": [2, 0, -1, -2], "transition_levels": [{"charges": "+2/0", "above_valence_band_eV": 2.67, "below_conduction_band_eV": 2.52}, {"charges": "0/-1", "above_valence_band_eV": 2.99, "below_conduction_band_eV": 2.2}, {"charges": "-1/-2", "above_valence_band_eV": 4.56, "below_conduction_band_eV": 0.63}]}, "structure": {"cell": {"a": 7.013, "b": 8.667, "c": 4.661, "beta": 100.49}, "sites": [["Hf", "2a", 0, 0, 0], ["Sn", "2a", 0, 0.3931, 0], ["Si", "4c", 0.2111, 0.6812, 0.428], ["O", "2b", 0, 0.6268, 0.5], ["O", "4c", 0.1373, 0.1926, 0.2632], ["O", "4c", 0.1808, 0.8404, 0.2381], ["O", "4c", 0.2081, 0.0447, 0.7575]], "relaxed_in": "r²SCAN", "starting_structure": "a calculated one from the Open Quantum Materials Database"}, "ground_state": {"method": "r²SCAN", "program": "our DFT code", "energy_above_hull_meV_per_atom": 97, "magnetic_order": "none"}, "notes_on_the_results": {"notes": ["Charges from +2 to −2 were calculated, in a supercell of 88 atoms whose images lie 10.6 Å apart. There, at one mean-value k-point, away from Γ, VASP relaxed eleven defect structures with PBEsol, and then, with r²SCAN, the best at each charge that the defect held. A relaxation stops, often at its first step in the second functional, once it is predicted to gain under 4 meV more in the first or 8 meV in the second, and that gain is counted. One that runs out of steps may have up to 50 meV left. The size correction (after Kumagai and Oba) uses a static permittivity of 11 to 68 by axis. Of three sites it is on the one that is lowest at a charge of +2, by 0.00 and 1.41 eV in PBEsol. Its other charges were started only there, and on another site its levels may differ. Of the four sites that O has, only three were calculated.", "VASP then ran DD-RSH-CAM on five of the defect's structures and on the perfect cell, with the atoms held. Those are the states that were stable in r²SCAN or might become so, and the hybrid hasn't tested any other charge. The valence-band top is the perfect cell's highest level, moved by r²SCAN's step from its k-point to the true top, and the gap of 5.2 eV is DD-RSH-CAM's by our DFT code. These values leave out spin–orbit coupling, which narrows the ground state's gap by 0.04 eV. DD-RSH-CAM's share of exact exchange falls from 100% at short range to 26% at long range, which is the inverse of the crystal's electronic permittivity, and is half way between at 0.3 Å. Where a band edge is made of d levels whose shell isn't full, DD-RSH-CAM's gap can be far too wide: by 1 to 3 eV in the monoxides from MnO to NiO (Liu et al., 2020, J. Phys.: Condens. Matter 32, 015502). In our tests it is 0.7 eV too wide in TiO₂, whose shell is empty, and in LiCoO₂, whose cobalt has no moment, it is 6.5 eV where HSE06 gives 4.2.", "As the Fermi level rises through the gap, the defect's charge goes from +2 to 0, then −1, then −2. (+2/0) lies 2.67 eV above the valence-band top and 2.52 eV below the conduction-band bottom. It takes more than one electron at once (negative U), and there the charge +1 lies 0.30 eV higher. (0/−1) lies 2.99 eV above the valence-band top and 2.20 eV below the conduction-band bottom. (−1/−2) lies 4.56 eV above the valence-band top and 0.63 eV below the conduction-band bottom.", "Counting from the valence-band top, the study from r²SCAN's energies, in HSE06's gap of 4.2 eV, has (+2/0) at 1.91 eV; (0/−1) at 2.48 eV; (−1/−2) at 3.85 eV. That puts (+2/0) 2.26 eV, (0/−1) 1.68 eV and (−1/−2) 0.31 eV below HSE06's conduction-band bottom.", "At a charge of +2, its nearest Si (at first 1.63 Å away) moves about 0.85 Å outwards. At a charge of 0, its nearest Si (at first 1.63 Å away) moves about 0.15 Å inwards. At a charge of −1, with one unpaired electron and 74% of the atoms' spin on two Sn, one Sn atom nearby moves 1.0 Å towards the site, and then has 1 O at 2.23 Å and 1 Si at 2.69 Å, while one other Sn atom moves 0.5 Å towards the site. At a charge of −2, its nearest Si (at first 1.63 Å away) moves about 0.25 Å inwards.", "At a charge of −2, DD-RSH-CAM leaves a force of 0.7 eV/Å, net of any in the perfect cell, on an atom, so that state might gain up to some tenths of an eV by relaxing.", "In the study in r²SCAN, the last electron at a charge of −2 is bound hardly more deeply, if at all, than one that traps itself in the perfect crystal, which gains 1.31 eV with its self-interaction avoided. So it may belong or pass to the host, and that charge may not be stable."]}, "run_times": {"this_property": ["Our DFT code, r²SCAN DFPT permittivity and Born charges with their ground state (11 atoms, 75 k-points, further k-points of its own for the field's response): 12 s on 16 vCPUs (Intel Xeon).", "Our DFT code, RPA@r²SCAN dielectric matrix at one q-point with its ground state (11 atoms, 3 k-points, 1,250 empty bands, 150 eV screening cutoff): 16 s on 16 vCPUs (Intel Xeon).", "Our DFT code, DD-RSH-CAM single point (11 atoms, 36 k-points): 35 s on 16 vCPUs (Intel Xeon).", "Our DFT code, r²SCAN single point (11 atoms, 75 k-points): 14 s on 4 vCPUs (Intel Xeon).", "Our DFT code, HSE06 single point (11 atoms, 36 k-points): 23 s on 16 vCPUs (AMD EPYC).", "Our DFT code, r²SCAN single point with band energies (11 atoms, 196 k-points, bands at 4 k-points): 20 s on 4 vCPUs (Intel Xeon).", "Our DFT code, r²SCAN DFPT Γ-point phonons, permittivity and Born charges with their ground state (11 atoms, 75 k-points, further k-points of its own for the field's response): 23 s on 16 vCPUs (AMD EPYC).", "pydefect, finite-size charge corrections, 18 runs: 2 to 3 s each on 4 vCPUs (AMD EPYC), summing to 47 s.", "Its runs, timed or not, include those on the perfect crystal, and the semilocal search for the defect's structures."]}}